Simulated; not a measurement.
{"material": "amorphous Mg₀.₆Zr₀.₄O₁.₄ on 4H-SiC", "family": "amorphous insulators on GaN and silicon carbide", "design": {"channel": "4H-SiC", "host": "Mg", "guest": "Zr", "share": 0.4, "nitrogen": 0}, "what": "band alignment of amorphous Mg₀.₆Zr₀.₄O₁.₄ on 4H-SiC(0001)", "method": "The line-up is the mean of 10 stacks in r²SCAN, and the insulator's edges are the median of 6 vibrating cells in dielectric-dependent PBE0. All were quenched with the learned potential PET-MAD. The channel's edges are HSE06's, with spin–orbit coupling. The code is our DFT code, but for the channel's lattice and spin–orbit shift and the permittivity, which are VASP's. The interfaces are abrupt, with no interlayer. A stack has a gap if r²SCAN gives it over 0.3 eV at its one k-point. The others are averaged in, and the barriers are unsound if they are the majority. The optical permittivity is from r²SCAN in VASP.", "check_against_measurements": {"summary": "Barriers for holes were compared with 18 photoemission values from three groups, mostly of simple oxides on GaN. A change of insulator within one group's values was 0.63 eV off, against 1.03 eV for predicting no change, but among the metal oxides alone it was hardly better than predicting no change. Barriers for electrons failed the same check (1.6 eV off, no better than no change), and oxynitrides, the interface's own dipole and the other properties are unchecked.", "properties": {"barrier for holes": {"bar": "missed, with an error in a change of 0.63 eV, where 0.5 was allowed and predicting no change gives 1.03", "least_change_taken_as_resolved": "0.65 eV"}}, "failed": {"barrier for electrons": "an error in a change of 1.63 eV, against a bar of 0.50 and 1.60 for predicting no change"}}, "known_limit": "Against 12 measured cases on GaN and SiC, ten of this method's conduction edges were within about 0.8 eV, as often high as low. MgO's was about 3 eV too low, and that of an oxide of Al and Ti 1.5 eV too high. So a change in the barrier for electrons between insulators was no better than predicting none.", "caveats": ["By our own rule, a cell is partly crystallised if its cations' strongest Bragg peak is over half a perfect crystal's. Glassy ones have 0.15 to 0.4 of it, and some lie between.", "The hybrid's gaps of these glasses can miss those of real films by about 2 eV either way. Silica's is 9.9 eV against a measured 8.9 (Afanas'ev and Stesmans, 2000), and MgO's barriers on GaN are 2.3 eV for holes and 0.1 for electrons, against a measured 1.2 and 2.8 (Supardan and colleagues, 2019)."], "why_null": "On GaN, this method put the conduction edge about 3 eV too low for MgO, and 1.5 eV too high for an oxide of Al and Ti, so it gives no barrier for electrons for insulators like those.", "percent_of_stacks_with_a_gap": 100.0, "channel_gap_ev": 3.137, "values": {"electron_barrier_ev": null, "hole_barrier_ev": 2.617, "insulator_gap_ev": 6.017, "density_g_cm3": 4.091, "optical_permittivity": 3.584}, "standard_errors_of_sampling": {"electron_barrier_ev": null, "hole_barrier_ev": 0.097, "insulator_gap_ev": 0.078, "density_g_cm3": 0.042, "optical_permittivity": 0.044}, "partly_crystallised_but_counted_with_the_rest": {"stacks": "0 of 10", "cells_of_the_glass": "1 of 6"}, "definitions": "The barrier for holes is the channel's valence edge less the insulator's, and that for electrons is the insulator's conduction edge less the channel's. By our own rule, the glass's valence edge passes over one filled level for every 20 anions, which in oxides usually puts it 0.2 to 0.7 eV under the highest, and with nitrogen can put it further. Its conduction edge passes over up to as many empty levels that are spread over fewer than ten atoms.", "run_times": ["r²SCAN and HSE06 on the channel's crystal in our DFT code (8 atoms): 8 s on 16 vCPUs (Intel Xeon).", "melt, quench and vibrations of the glass with PET-MAD, 6 runs (113 atoms): 1,947 to 2,046 s each on 4 vCPUs (AMD EPYC).", "r²SCAN relaxation of the glass in our DFT code, 6 runs (113 atoms): 136 to 338 s each on 16 vCPUs (AMD EPYC, Intel Xeon).", "levels of the glass in our DFT code, once with HSE06 and twice with dielectric-dependent PBE0, 6 runs (113 atoms): 216 to 600 s each on 16 vCPUs (AMD EPYC, Intel Xeon).", "melt and quench of the insulator on the channel with PET-MAD, 10 runs (288 atoms): 755 to 1,910 s each on 16 vCPUs (AMD EPYC, Intel Xeon).", "r²SCAN relaxation of the stack in our DFT code, 10 runs (384 atoms): 189 to 388 s each on 16 vCPUs (AMD EPYC, Intel Xeon)."]}